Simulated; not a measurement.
{"series": "Capture at the levels of Ba_Hf–C_O in monoclinic HfO₂", "what_changes": "the charge", "about": "These values are gathered from the members' own records, and the series may have further members that aren't given here. A pair of members is compared in the methods that have both. The methods disagree on it if two put it in opposite orders, each by more than any stated margin, and it's otherwise too close to tell if one is within that margin. Signs are counted likewise. A percentage is null where the mean size is within the margin. Agreement between methods doesn't show that they're right.", "quantities": [{"quantity": "the level above the valence band, in eV", "methods_and_checks": ["DFT, in supercells of 120 to 224 sites, with the screened hybrid HSE06, r²SCAN with 1/ε∞ of exact exchange (DD-r²SCAN), the middle-range hybrid HISS and plain r²SCAN. Each has its own band edges and its own curves, along the line between the two charges' minima. A small v is a vacancy. HSE06's levels passed their lab check, missing 55 measured ones, mostly in Si, Ge and GaN, by 0.13 eV on average (10% of the gap), while HISS's and r²SCAN's failed it. HSE06's differences within a host missed by 0.14 eV, nearly their own mean size, its only three in oxides were about 0.4 eV too shallow, and no gate oxide or silicon nitride was checked."], "members": [{"member": "(+2/+1)", "note": "It lies on site 2 of O's 2 kinds (3 Hf at a mean 2.08 Å in the crystal). +1 is never the stable charge if another defect of the same atoms counts at -2. Its own record has further notes. In Ba_Hf–C_O(+2), C has left its site. In Ba_Hf–C_O(+1), C has left its site.", "HSE06": 3.29, "DD-r²SCAN": 3.64, "HISS": 3.82, "r²SCAN": 2.44}, {"member": "(+1/0)", "note": "It lies on site 2 of O's 2 kinds (3 Hf at a mean 2.08 Å in the crystal). +1 is never the stable charge if another defect of the same atoms counts at -2. 0 is never the stable charge if another defect of the same atoms counts at -2. Its own record has further notes. In Ba_Hf–C_O(+1), C has left its site. In Ba_Hf–C_O(0), C has left its site.", "HSE06": 3.56, "DD-r²SCAN": 4.09, "HISS": 4.23, "r²SCAN": 2.79}], "agreement": {"margin": 0.03, "all methods": {"on_each_member's_sign": {"disagree": 0}, "on_each_pair's_order": {"disagree": 0}}, "DD-r²SCAN against HSE06": {"on_each_member's_sign": {"disagree": 0}, "on_each_pair's_order": {"disagree": 0}, "mean_difference": 0.44, "mean_absolute_difference_as_percent_of_the_mean_size": 12.8, "mean_absolute_difference_in_changes_between_members_as_percent_of_their_mean_size": 66.7}, "HISS against HSE06": {"on_each_member's_sign": {"disagree": 0}, "on_each_pair's_order": {"disagree": 0}, "mean_difference": 0.6, "mean_absolute_difference_as_percent_of_the_mean_size": 17.5, "mean_absolute_difference_in_changes_between_members_as_percent_of_their_mean_size": 51.9}, "r²SCAN against HSE06": {"on_each_member's_sign": {"disagree": 0}, "on_each_pair's_order": {"disagree": 0}, "mean_difference": -0.81, "mean_absolute_difference_as_percent_of_the_mean_size": 23.6, "mean_absolute_difference_in_changes_between_members_as_percent_of_their_mean_size": 29.6}}}, {"quantity": "the mean of the two charges' relaxation energies, in eV", "methods_and_checks": ["DFT, in supercells of 120 to 224 sites, with the screened hybrid HSE06, r²SCAN with 1/ε∞ of exact exchange (DD-r²SCAN), the middle-range hybrid HISS and plain r²SCAN. Each has its own band edges and its own curves, along the line between the two charges' minima. A small v is a vacancy. These missed their lab check: 20 in HSE06, mostly in GaN, were too large by 0.17 eV on average (53% of their mean), as an offset and not a factor, though changes within a host were good to 28%."], "members": [{"member": "(+2/+1)", "note": "It lies on site 2 of O's 2 kinds (3 Hf at a mean 2.08 Å in the crystal). +1 is never the stable charge if another defect of the same atoms counts at -2. Its own record has further notes. In Ba_Hf–C_O(+2), C has left its site. In Ba_Hf–C_O(+1), C has left its site.", "HSE06": 1.44, "DD-r²SCAN": 1.51, "r²SCAN": 1.36}, {"member": "(+1/0)", "note": "It lies on site 2 of O's 2 kinds (3 Hf at a mean 2.08 Å in the crystal). +1 is never the stable charge if another defect of the same atoms counts at -2. 0 is never the stable charge if another defect of the same atoms counts at -2. Its own record has further notes. In Ba_Hf–C_O(+1), C has left its site. In Ba_Hf–C_O(0), C has left its site.", "HSE06": 1.44, "DD-r²SCAN": 1.51, "HISS": 1.57, "r²SCAN": 1.36}]}, {"quantity": "the classical barrier to capturing an electron, in eV, where the level is in the gap and the curves give one under 2.5", "methods_and_checks": ["DFT, in supercells of 120 to 224 sites, with the screened hybrid HSE06, r²SCAN with 1/ε∞ of exact exchange (DD-r²SCAN), the middle-range hybrid HISS and plain r²SCAN. Each has its own band edges and its own curves, along the line between the two charges' minima. A small v is a vacancy. These missed their lab check: half of 16 in HSE06 were 0.12 to 2.3 eV where the measured activation energy is under 0.09, so a high one doesn't show that the real capture is slow."], "members": [{"member": "(+2/+1)", "note": "It lies on site 2 of O's 2 kinds (3 Hf at a mean 2.08 Å in the crystal). +1 is never the stable charge if another defect of the same atoms counts at -2. Its own record has further notes. In Ba_Hf–C_O(+2), C has left its site. In Ba_Hf–C_O(+1), C has left its site. HSE06's rests on an extended curve."}, {"member": "(+1/0)", "note": "It lies on site 2 of O's 2 kinds (3 Hf at a mean 2.08 Å in the crystal). +1 is never the stable charge if another defect of the same atoms counts at -2. 0 is never the stable charge if another defect of the same atoms counts at -2. Its own record has further notes. In Ba_Hf–C_O(+1), C has left its site. In Ba_Hf–C_O(0), C has left its site.", "r²SCAN": 0.06}]}, {"quantity": "the classical barrier to capturing a hole, in eV, where the level is in the gap and the curves give one under 2.5", "methods_and_checks": ["DFT, in supercells of 120 to 224 sites, with the screened hybrid HSE06, r²SCAN with 1/ε∞ of exact exchange (DD-r²SCAN), the middle-range hybrid HISS and plain r²SCAN. Each has its own band edges and its own curves, along the line between the two charges' minima. A small v is a vacancy. These missed their lab check: half of 16 in HSE06 were 0.12 to 2.3 eV where the measured activation energy is under 0.09, so a high one doesn't show that the real capture is slow."], "members": [{"member": "(+2/+1)", "note": "It lies on site 2 of O's 2 kinds (3 Hf at a mean 2.08 Å in the crystal). +1 is never the stable charge if another defect of the same atoms counts at -2. Its own record has further notes. In Ba_Hf–C_O(+2), C has left its site. In Ba_Hf–C_O(+1), C has left its site."}, {"member": "(+1/0)", "note": "It lies on site 2 of O's 2 kinds (3 Hf at a mean 2.08 Å in the crystal). +1 is never the stable charge if another defect of the same atoms counts at -2. 0 is never the stable charge if another defect of the same atoms counts at -2. Its own record has further notes. In Ba_Hf–C_O(+1), C has left its site. In Ba_Hf–C_O(0), C has left its site."}]}]}